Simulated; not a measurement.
{"formula": "Y5Rh2Zn", "space_group": "I4/mcm", "property": "plasma frequency and Fermi velocity", "method": {"name": "r²SCAN", "program": "The DFT code and BoltzTraP2 26.3.1", "known_error": "In our tests on 28 metals, its plasma frequencies missed the measured ones by 13% in the median and were mostly too high, most of all in the magnets Fe and FeSn, at 1.7 and 2.6 times the measured."}, "notes": ["BoltzTraP2 interpolated the bands from 905 irreducible k-points. The sums over the Fermi surface are at 300 K, without spin–orbit coupling. The plasma frequency is Drude's, unscreened. All electrons are taken to have one mean free path λ, which isn't calculated. Correlations that make electrons heavier are left out.", "These are the figures of the magnetic order that is given, and can change much with that order."], "caution": "The crystal's structure or ground state is in some doubt; see the notes after the results.", "values": {"plasma_frequency_eV": 2.31, "rms_fermi_velocity_1e5_m_per_s": 2.76, "resistivity_times_mean_free_path_1e-16_ohm_m2": 27.9, "lowest_plasma_frequency_eV": 2.28, "highest_plasma_frequency_eV": 2.32, "resistivity_times_mean_free_path_along_best_axis_1e-16_ohm_m2": 27.2, "resistivity_times_mean_free_path_along_worst_axis_1e-16_ohm_m2": 28.2, "spin_polarisation_of_current_percent": -9}, "structure": {"cell": {"a": 7.669, "c": 13.351}, "sites": [["Y", "4c", 0, 0, 0], ["Y", "16l", 0.1615, 0.6615, 0.139], ["Rh", "8h", 0.3614, 0.8614, 0], ["Zn", "4a", 0, 0, 0.25]], "relaxed_in": "r²SCAN", "starting_structure": "a calculated one from the Alexandria database"}, "ground_state": {"method": "r²SCAN", "program": "dft", "energy_above_hull_meV_per_atom": 24, "magnetic_order": "ferromagnetic", "kind_of_order_is_decided_in_this_method": false}, "notes_on_the_results": {"notes": ["The plasma frequency is 2.32 eV in the ab plane and 2.28 along c, with a root mean square of 2.31.", "The resistivity times λ is 28.2 × 10⁻¹⁶ Ω m² in the ab plane and 27.2 along c, with a harmonic mean of 27.9.", "The mean plasma frequency is 1.55 eV for the majority spin and 1.71 eV for the minority spin, which add in squares. In these sums the two spins have 0.35 and 0.30 states per eV and atom, with root-mean-square velocities of 2.54 and 3.00 × 10⁵ m/s. With one relaxation time, the current's spin polarisation is 9%, in favour of the minority spin.", "The remaining notes are on the crystal's structure and ground state.", "The magnetic order is undecided, since a rougher run with opposed spins, which are slight within the atomic spheres, ended near or below parallel spins and wasn't followed up. DFT often gives a metal weak moments that the real one lacks, so this one's may not be real."]}, "run_times": {"this_property": ["r²SCAN single point with band energies, 10 runs (16 atoms, 245 k-points, spin-polarised): from 38 s (bands at 66 k-points) to 2.3 min (bands at 320 k-points) on 16 vCPUs, summing to 15 min.", "BoltzTraP2, band interpolation and Boltzmann transport, 5 runs (16 atoms): from 3 s (18 bands, 27 irreducible k-points) to 13 s (20 bands, 905 irreducible k-points) on 4 vCPUs (AMD EPYC), summing to 30 s.", "Together these used 4.2 vCPU-hours."]}}